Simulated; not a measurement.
{"material": "amorphous Lu₂O₃ on Ge", "family": "amorphous insulators on silicon, germanium and other cubic channels", "design": {"channel": "Ge", "host": "Lu", "guest": null, "share": 0.3, "nitrogen": 0}, "what": "one periodic stack of amorphous Lu₂O₃ and Ge(001), with two interfaces", "formula": "Lu48Ge88O88", "method": "A stack is periodic, with two abrupt interfaces on Ge(001), and has no native oxide, interlayer, hydrogen or fixed charge. The insulator has just enough extra anions to take the electrons of the faces' cut bonds. The insulator was melted and quenched between the faces by the learned potential PET-MAD, with every mass set to 25 u, under restraints that keep the channel whole, its back bonds free of anions, the anions apart and the film unpolarised. Then r²SCAN relaxed it for up to about eight steps at one k-point, with the channel's inner planes held, and lined up the two sides by the potentials at their atoms. The insulator's edges are medians over 6 cells of the glass alone, which PET-MAD quenched and r²SCAN relaxed. They are from PBE0 with 1/ε∞ of exact exchange, in one snapshot of PET-MAD's zero-point and 300 K vibrations. The channel's edges are HSE06's at r²SCAN's lattice, with the valence edge raised as spin–orbit coupling raises r²SCAN's. The code is our DFT code, but for the channel's lattice and spin–orbit shift and the glass's ε∞, which are VASP's.", "check_against_measurements": {"summary": "This method failed its check, against internal photoemission from one group on 12 channels and photoemission from seven groups on silicon. Between channels, a change in the insulator's conduction edge over the channel's valence edge was 0.68 eV off (root mean square), where 0.5 was allowed and predicting no change gives 0.70. A change of insulator was 0.69 eV off for electrons, against 0.64, and 0.87 for holes, against 0.92. Without silica, both were about twice as far off as predicting no change. Against internal photoemission, the conduction edges of insulators other than silica lay 0.5 eV too low on silicon, on average, and 0.5 eV too high on germanium. Barriers for holes were 0.7 eV too high on average, and Al₂O₃'s and HfO₂'s on silicon 0.9 to 2.3 eV too high. Nine of the alloy channels weren't compared, SiGe among them. The channel's gap, which the barrier for electrons subtracts, is unchecked, as are the density, the permittivity and the bonds.", "properties": {}}, "caveats": ["The potential feels no long-range field, and it sets where the ions near the interface end up, and so the interface's dipole. Melting eight pairs again in r²SCAN moved their mean barriers by up to 0.7 eV, and the standard errors leave that out.", "A stack has a gap if r²SCAN gives it over 0.3 eV at its one k-point. The others are averaged in, and the mean is unsound if they are the majority.", "By our own rule, a cell is partly crystallised if its cations' strongest Bragg peak is over half a perfect crystal's. Glassy ones have 0.15 to 0.4 of it, and some lie between.", "The hybrid's gaps of these glasses can miss those of real films by about 2 eV either way. Silica's is 9.9 eV against a measured 8.9 (Afanas'ev and Stesmans, 2000)."], "this_stack": {"electron_barrier_ev": 2.907, "hole_barrier_ev": 1.97, "r2scan_gap_at_one_k_point_ev": 0.233}, "mean_of_all_stacks": {"electron_barrier_ev": 2.589, "hole_barrier_ev": 2.287, "percent_with_a_gap": 80.0}, "partly_crystallised": false, "strongest_bragg_peak_of_the_cations": 0.291, "mean_atom_of_the_channel_faces": {"bonds_to_insulator_anions": 2.0, "bonds_to_insulator_cations": 0.0, "bonds_along_the_face": 0.0, "share_with_under_four_bonds": 0.062}, "largest_force_left_ev_angstrom": 0.089, "quench_ps": 13.8, "structure_from_learned_potential": {"lattice_angstrom": [[11.361, 0.0, 0.0], [0.0, 11.361, 0.0], [0.0, 0.0, 30.793]], "sites_fractional": [["Ge", 0.9751, 0.9952, 0.4573], ["Ge", 0.2773, 0.2803, 0.4524], ["Ge", 0.0147, 0.4843, 0.4627], ["Ge", 0.2284, 0.6993, 0.4654], ["Ge", 0.4908, 0.0216, 0.4608], ["Ge", 0.7147, 0.2238, 0.4794], ["Ge", 0.4911, 0.4948, 0.4468], ["Ge", 0.7807, 0.7759, 0.4657], ["Ge", 0.1206, 0.3696, 0.4096], ["Ge", 0.3795, 0.1333, 0.4085], ["Ge", 0.1239, 0.865, 0.4215], ["Ge", 0.3661, 0.63, 0.4081], ["Ge", 0.6385, 0.3598, 0.418], ["Ge", 0.8492, 0.1315, 0.4169], ["Ge", 0.6226, 0.877, 0.4204], ["Ge", 0.8816, 0.621, 0.4202], ["Ge", 0.9901, 0.2417, 0.3695], ["Ge", 0.2463, 0.9953, 0.3715], ["Ge", 0.0012, 0.7477, 0.3712], ["Ge", 0.2454, 0.4973, 0.3659], ["Ge", 0.5082, 0.2558, 0.3668], ["Ge", 0.7438, 0.9965, 0.3697], ["Ge", 0.502, 0.7563, 0.3698], ["Ge", 0.7526, 0.4997, 0.3722], ["Ge", 0.125, 0.125, 0.3228], ["Ge", 0.375, 0.375, 0.3228], ["Ge", 0.125, 0.625, 0.3228], ["Ge", 0.375, 0.875, 0.3228], ["Ge", 0.625, 0.125, 0.3228], ["Ge", 0.875, 0.375, 0.3228], ["Ge", 0.625, 0.625, 0.3228], ["Ge", 0.875, 0.875, 0.3228], ["Ge", 0.0, 0.0, 0.2767], ["Ge", 0.25, 0.25, 0.2767], ["Ge", 0.0, 0.5, 0.2767], ["Ge", 0.25, 0.75, 0.2767], ["Ge", 0.5, 0.0, 0.2767], ["Ge", 0.75, 0.25, 0.2767], ["Ge", 0.5, 0.5, 0.2767], ["Ge", 0.75, 0.75, 0.2767], ["Ge", 0.125, 0.375, 0.2306], ["Ge", 0.375, 0.125, 0.2306], ["Ge", 0.125, 0.875, 0.2306], ["Ge", 0.375, 0.625, 0.2306], ["Ge", 0.625, 0.375, 0.2306], ["Ge", 0.875, 0.125, 0.2306], ["Ge", 0.625, 0.875, 0.2306], ["Ge", 0.875, 0.625, 0.2306], ["Ge", 0.0, 0.25, 0.1845], ["Ge", 0.25, 0.0, 0.1845], ["Ge", 0.0, 0.75, 0.1845], ["Ge", 0.25, 0.5, 0.1845], ["Ge", 0.5, 0.25, 0.1845], ["Ge", 0.75, 0.0, 0.1845], ["Ge", 0.5, 0.75, 0.1845], ["Ge", 0.75, 0.5, 0.1845], ["Ge", 0.125, 0.125, 0.1384], ["Ge", 0.375, 0.375, 0.1384], ["Ge", 0.125, 0.625, 0.1384], ["Ge", 0.375, 0.875, 0.1384], ["Ge", 0.625, 0.125, 0.1384], ["Ge", 0.875, 0.375, 0.1384], ["Ge", 0.625, 0.625, 0.1384], ["Ge", 0.875, 0.875, 0.1384], ["Ge", 0.0027, 0.9977, 0.0902], ["Ge", 0.2462, 0.2561, 0.0871], ["Ge", 0.0044, 0.4943, 0.0907], ["Ge", 0.2464, 0.7506, 0.09], ["Ge", 0.4964, 0.007, 0.0915], ["Ge", 0.7544, 0.2504, 0.0944], ["Ge", 0.5018, 0.4979, 0.0903], ["Ge", 0.754, 0.7489, 0.089], ["Ge", 0.1398, 0.4008, 0.0376], ["Ge", 0.3776, 0.1285, 0.0397], ["Ge", 0.1122, 0.8632, 0.0399], ["Ge", 0.3854, 0.6346, 0.0449], ["Ge", 0.6349, 0.3709, 0.047], ["Ge", 0.8901, 0.1432, 0.0484], ["Ge", 0.6349, 0.8935, 0.0477], ["Ge", 0.8797, 0.6149, 0.0418], ["Ge", 0.9902, 0.2772, 0.9953], ["Ge", 0.2615, 0.9752, 0.9976], ["Ge", 0.0073, 0.708, 0.9852], ["Ge", 0.2672, 0.5638, 0.9826], ["Ge", 0.5481, 0.2249, 0.9978], ["Ge", 0.7561, 0.0337, 0.004], ["Ge", 0.4992, 0.7843, 0.002], ["Ge", 0.7676, 0.475, 0.9956], ["O", 0.5125, 0.2081, 0.6416], ["O", 0.584, 0.1195, 0.4947], ["O", 0.7429, 0.0877, 0.6884], ["O", 0.5838, 0.7542, 0.955], ["O", 0.93, 0.6393, 0.8308], ["O", 0.5592, 0.8144, 0.5659], ["Lu", 0.0932, 0.1968, 0.6969], ["O", 0.189, 0.6472, 0.7655], ["O", 0.2445, 0.4341, 0.9514], ["O", 0.7265, 0.3406, 0.7727], ["O", 0.2062, 0.7093, 0.8646], ["Lu", 0.2485, 0.2842, 0.7966], ["O", 0.3687, 0.4064, 0.4669], ["O", 0.8918, 0.5527, 0.662], ["O", 0.0565, 0.3207, 0.8104], ["O", 0.2527, 0.1664, 0.7385], ["O", 0.6888, 0.6441, 0.6171], ["O", 0.4339, 0.3267, 0.7718], ["O", 0.8677, 0.9008, 0.4852], ["Lu", 0.8968, 0.2488, 0.7826], ["O", 0.8655, 0.2948, 0.5929], ["Lu", 0.0793, 0.5119, 0.8007], ["O", 0.5422, 0.3206, 0.9522], ["O", 0.178, 0.4046, 0.7413], ["O", 0.457, 0.5776, 0.5902], ["O", 0.6372, 0.8355, 0.6781], ["O", 0.4034, 0.9332, 0.8766], ["O", 0.2563, 0.1604, 0.6537], ["O", 0.0666, 0.4921, 0.8751], ["Lu", 0.5648, 0.8409, 0.8369], ["Lu", 0.2653, 0.0721, 0.8845], ["O", 0.9221, 0.8113, 0.715], ["Lu", 0.5548, 0.727, 0.7338], ["O", 0.8475, 0.9717, 0.9636], ["Lu", 0.3171, 0.8014, 0.9114], ["Lu", 0.1184, 0.781, 0.719], ["O", 0.7128, 0.5138, 0.9431], ["Lu", 0.5122, 0.1578, 0.574], ["O", 0.1322, 0.8925, 0.665], ["O", 0.9453, 0.5478, 0.7515], ["Lu", 0.361, 0.4805, 0.5377], ["Lu", 0.3797, 0.0061, 0.7626], ["O", 0.8509, 0.3672, 0.8746], ["O", 0.6559, 0.0459, 0.6002], ["Lu", 0.0445, 0.4768, 0.6947], ["O", 0.9261, 0.7045, 0.9342], ["Lu", 0.2859, 0.9695, 0.6395], ["O", 0.6869, 0.3987, 0.6634], ["Lu", 0.8532, 0.7153, 0.7729], ["O", 0.2576, 0.2401, 0.5053], ["Lu", 0.8137, 0.1452, 0.6278], ["O", 0.9312, 0.3203, 0.7189], ["Lu", 0.752, 0.9053, 0.5652], ["O", 0.6513, 0.4399, 0.5716], ["O", 0.6499, 0.1198, 0.9724], ["O", 0.0922, 0.3427, 0.6525], ["Lu", 0.6202, 0.6173, 0.5515], ["O", 0.5902, 0.2403, 0.8541], ["O", 0.5109, 0.124, 0.7294], ["O", 0.3741, 0.967, 0.4929], ["O", 0.9604, 0.1148, 0.8548], ["O", 0.1282, 0.9404, 0.8699], ["O", 0.7136, 0.8324, 0.7929], ["Lu", 0.7816, 0.4508, 0.7214], ["O", 0.228, 0.2654, 0.8777], ["Lu", 0.7566, 0.8274, 0.9263], ["O", 0.9673, 0.0766, 0.6617], ["Lu", 0.2473, 0.5299, 0.8854], ["Lu", 0.8341, 0.5575, 0.8818], ["O", 0.7454, 0.733, 0.5185], ["O", 0.4397, 0.6498, 0.6844], ["O", 0.453, 0.5977, 0.7731], ["Lu", 0.0261, 0.7758, 0.8632], ["Lu", 0.8156, 0.9713, 0.8311], ["O", 0.9641, 0.8701, 0.8018], ["Lu", 0.5753, 0.033, 0.6721], ["O", 0.3451, 0.7884, 0.6146], ["O", 0.1738, 0.6183, 0.6826], ["O", 0.6751, 0.9519, 0.8816], ["O", 0.41, 0.9468, 0.6887], ["Lu", 0.6079, 0.1917, 0.7834], ["O", 0.1907, 0.9859, 0.946], ["Lu", 0.2143, 0.0732, 0.5332], ["Lu", 0.9974, 0.0267, 0.9175], ["Lu", 0.804, 0.7228, 0.665], ["O", 0.6478, 0.4922, 0.8595], ["O", 0.2692, 0.0952, 0.8163], ["O", 0.8685, 0.3656, 0.9746], ["Lu", 0.2251, 0.3089, 0.6092], ["O", 0.2267, 0.4897, 0.5835], ["O", 0.3786, 0.0369, 0.5777], ["Lu", 0.6808, 0.3436, 0.8989], ["O", 0.7, 0.7069, 0.8792], ["Lu", 0.5265, 0.7459, 0.6325], ["O", 0.8859, 0.0509, 0.5713], ["O", 0.5204, 0.5554, 0.4978], ["Lu", 0.9621, 0.2229, 0.5407], ["O", 0.9664, 0.3863, 0.5016], ["O", 0.3758, 0.8689, 0.9783], ["O", 0.1477, 0.6594, 0.9637], ["Lu", 0.8732, 0.0039, 0.7225], ["O", 0.7207, 0.6357, 0.7286], ["O", 0.1185, 0.1889, 0.5735], ["Lu", 0.3178, 0.7256, 0.8052], ["O", 0.0477, 0.0813, 0.496], ["O", 0.0078, 0.1032, 0.753], ["O", 0.5299, 0.0348, 0.8141], ["Lu", 0.5389, 0.077, 0.8824], ["Lu", 0.0294, 0.3072, 0.8805], ["O", 0.2786, 0.4807, 0.8192], ["O", 0.4303, 0.4496, 0.8853], ["O", 0.1284, 0.5838, 0.4811], ["Lu", 0.2942, 0.6082, 0.6305], ["Lu", 0.3162, 0.5297, 0.729], ["O", 0.3621, 0.6302, 0.9393], ["Lu", 0.3665, 0.3137, 0.9243], ["O", 0.3621, 0.4194, 0.6671], ["O", 0.0231, 0.2053, 0.9449], ["O", 0.2151, 0.8861, 0.7676], ["Lu", 0.4873, 0.4584, 0.8187], ["O", 0.7801, 0.0948, 0.7803], ["O", 0.4029, 0.1348, 0.9237], ["O", 0.3108, 0.7012, 0.5133], ["O", 0.4166, 0.3257, 0.5725], ["O", 0.8986, 0.8918, 0.8869], ["Lu", 0.5512, 0.6044, 0.908], ["Lu", 0.103, 0.0082, 0.8025], ["Lu", 0.796, 0.456, 0.6137], ["Lu", 0.0171, 0.947, 0.612], ["O", 0.455, 0.8331, 0.7782], ["O", 0.4453, 0.7014, 0.8614], ["Lu", 0.3752, 0.8482, 0.5505], ["Lu", 0.387, 0.2424, 0.6993], ["O", 0.8654, 0.8355, 0.612], ["Lu", 0.5248, 0.4086, 0.6254], ["O", 0.1723, 0.9252, 0.5722]]}, "structure_after_r2scan": {"lattice_angstrom": [[11.361, 0.0, 0.0], [0.0, 11.361, 0.0], [0.0, 0.0, 30.793]], "sites_fractional": [["Ge", 0.9787, 0.9914, 0.4579], ["Ge", 0.2768, 0.2779, 0.4562], ["Ge", 0.0142, 0.4819, 0.4647], ["Ge", 0.2297, 0.6942, 0.4679], ["Ge", 0.4912, 0.0185, 0.4633], ["Ge", 0.7138, 0.2214, 0.4829], ["Ge", 0.4908, 0.4912, 0.4489], ["Ge", 0.7825, 0.7743, 0.4674], ["Ge", 0.1225, 0.3676, 0.4112], ["Ge", 0.3783, 0.1309, 0.4107], ["Ge", 0.1266, 0.8624, 0.4211], ["Ge", 0.3675, 0.6275, 0.4091], ["Ge", 0.6379, 0.3564, 0.4185], ["Ge", 0.8527, 0.1311, 0.4179], ["Ge", 0.6231, 0.876, 0.4216], ["Ge", 0.8804, 0.6185, 0.4208], ["Ge", 0.9908, 0.242, 0.37], ["Ge", 0.2464, 0.995, 0.3716], ["Ge", 0.0006, 0.7457, 0.3717], ["Ge", 0.245, 0.4965, 0.3671], ["Ge", 0.5055, 0.2544, 0.368], ["Ge", 0.7444, 0.9975, 0.3709], ["Ge", 0.502, 0.7556, 0.3704], ["Ge", 0.7504, 0.4979, 0.3724], ["Ge", 0.125, 0.125, 0.3228], ["Ge", 0.375, 0.375, 0.3228], ["Ge", 0.125, 0.625, 0.3228], ["Ge", 0.375, 0.875, 0.3228], ["Ge", 0.625, 0.125, 0.3228], ["Ge", 0.875, 0.375, 0.3228], ["Ge", 0.625, 0.625, 0.3228], ["Ge", 0.875, 0.875, 0.3228], ["Ge", 0.0, 0.0, 0.2767], ["Ge", 0.25, 0.25, 0.2767], ["Ge", 0.0, 0.5, 0.2767], ["Ge", 0.25, 0.75, 0.2767], ["Ge", 0.5, 0.0, 0.2767], ["Ge", 0.75, 0.25, 0.2767], ["Ge", 0.5, 0.5, 0.2767], ["Ge", 0.75, 0.75, 0.2767], ["Ge", 0.125, 0.375, 0.2306], ["Ge", 0.375, 0.125, 0.2306], ["Ge", 0.125, 0.875, 0.2306], ["Ge", 0.375, 0.625, 0.2306], ["Ge", 0.625, 0.375, 0.2306], ["Ge", 0.875, 0.125, 0.2306], ["Ge", 0.625, 0.875, 0.2306], ["Ge", 0.875, 0.625, 0.2306], ["Ge", 0.0, 0.25, 0.1845], ["Ge", 0.25, 0.0, 0.1845], ["Ge", 0.0, 0.75, 0.1845], ["Ge", 0.25, 0.5, 0.1845], ["Ge", 0.5, 0.25, 0.1845], ["Ge", 0.75, 0.0, 0.1845], ["Ge", 0.5, 0.75, 0.1845], ["Ge", 0.75, 0.5, 0.1845], ["Ge", 0.125, 0.125, 0.1384], ["Ge", 0.375, 0.375, 0.1384], ["Ge", 0.125, 0.625, 0.1384], ["Ge", 0.375, 0.875, 0.1384], ["Ge", 0.625, 0.125, 0.1384], ["Ge", 0.875, 0.375, 0.1384], ["Ge", 0.625, 0.625, 0.1384], ["Ge", 0.875, 0.875, 0.1384], ["Ge", 0.0032, 0.9974, 0.0919], ["Ge", 0.2467, 0.2555, 0.0884], ["Ge", 0.0033, 0.4941, 0.0917], ["Ge", 0.2454, 0.7513, 0.0911], ["Ge", 0.4966, 0.0064, 0.0926], ["Ge", 0.7535, 0.2515, 0.0957], ["Ge", 0.5009, 0.4979, 0.0917], ["Ge", 0.7511, 0.75, 0.0913], ["Ge", 0.1425, 0.4004, 0.0401], ["Ge", 0.3778, 0.1284, 0.0409], ["Ge", 0.1111, 0.8642, 0.0413], ["Ge", 0.3854, 0.6359, 0.0468], ["Ge", 0.6312, 0.3698, 0.0487], ["Ge", 0.8916, 0.1439, 0.0513], ["Ge", 0.6346, 0.8921, 0.0492], ["Ge", 0.8728, 0.6157, 0.0455], ["Ge", 0.9914, 0.2792, 0.9996], ["Ge", 0.2612, 0.9762, 0.0011], ["Ge", 0.0031, 0.7059, 0.9905], ["Ge", 0.2688, 0.5654, 0.986], ["Ge", 0.5498, 0.2211, 0.0], ["Ge", 0.7598, 0.0316, 0.0086], ["Ge", 0.4952, 0.7872, 0.0042], ["Ge", 0.7639, 0.4751, 0.9992], ["O", 0.5181, 0.2026, 0.6438], ["O", 0.5851, 0.1157, 0.4966], ["O", 0.7452, 0.0824, 0.6928], ["O", 0.5811, 0.7567, 0.958], ["O", 0.9331, 0.6368, 0.834], ["O", 0.5633, 0.8083, 0.5683], ["Lu", 0.0979, 0.1902, 0.6974], ["O", 0.1947, 0.6403, 0.7685], ["O", 0.2491, 0.4331, 0.9566], ["O", 0.7346, 0.3366, 0.7739], ["O", 0.2101, 0.704, 0.8666], ["Lu", 0.2471, 0.2818, 0.7972], ["O", 0.3691, 0.403, 0.4694], ["O", 0.8962, 0.5494, 0.6647], ["O", 0.0571, 0.3182, 0.8139], ["O", 0.2551, 0.161, 0.7406], ["O", 0.6978, 0.641, 0.6183], ["O", 0.4221, 0.3423, 0.7662], ["O", 0.872, 0.8977, 0.4848], ["Lu", 0.9058, 0.2465, 0.7814], ["O", 0.874, 0.2903, 0.5952], ["Lu", 0.081, 0.51, 0.8028], ["O", 0.5467, 0.3175, 0.9553], ["O", 0.1771, 0.4024, 0.7449], ["O", 0.4644, 0.5707, 0.5925], ["O", 0.6407, 0.8287, 0.6809], ["O", 0.4109, 0.94, 0.8796], ["O", 0.2607, 0.1544, 0.6548], ["O", 0.0671, 0.4892, 0.8788], ["Lu", 0.5729, 0.8421, 0.8388], ["Lu", 0.2692, 0.075, 0.8882], ["O", 0.9293, 0.806, 0.7181], ["Lu", 0.5594, 0.7207, 0.7363], ["O", 0.8517, 0.9685, 0.9689], ["Lu", 0.3222, 0.8033, 0.9106], ["Lu", 0.1255, 0.7759, 0.7204], ["O", 0.7079, 0.5132, 0.9473], ["Lu", 0.5142, 0.149, 0.577], ["O", 0.1344, 0.8942, 0.6677], ["O", 0.9479, 0.5409, 0.7541], ["Lu", 0.3673, 0.4748, 0.5406], ["Lu", 0.3868, 0.0033, 0.7648], ["O", 0.8481, 0.3671, 0.8828], ["O", 0.6577, 0.0392, 0.6042], ["Lu", 0.0511, 0.4736, 0.6963], ["O", 0.9193, 0.7002, 0.9416], ["Lu", 0.2915, 0.9635, 0.6427], ["O", 0.697, 0.3901, 0.6634], ["Lu", 0.8584, 0.7111, 0.7753], ["O", 0.2531, 0.2382, 0.509], ["Lu", 0.8139, 0.1448, 0.6314], ["O", 0.9369, 0.3147, 0.7185], ["Lu", 0.7538, 0.9009, 0.5689], ["O", 0.659, 0.4358, 0.5726], ["O", 0.6526, 0.1161, 0.9779], ["O", 0.1029, 0.3395, 0.6546], ["Lu", 0.6263, 0.6126, 0.5531], ["O", 0.578, 0.2509, 0.8514], ["O", 0.5145, 0.1251, 0.7318], ["O", 0.3756, 0.9637, 0.4955], ["O", 0.9673, 0.112, 0.8604], ["O", 0.1391, 0.9359, 0.8748], ["O", 0.7247, 0.8315, 0.7971], ["Lu", 0.7875, 0.4476, 0.7221], ["O", 0.2276, 0.2654, 0.8834], ["Lu", 0.7573, 0.83, 0.9299], ["O", 0.9676, 0.0735, 0.6639], ["Lu", 0.2465, 0.5251, 0.8883], ["Lu", 0.8355, 0.5586, 0.8852], ["O", 0.7518, 0.732, 0.5205], ["O", 0.4474, 0.6403, 0.6877], ["O", 0.4582, 0.5951, 0.778], ["Lu", 0.0323, 0.7749, 0.8642], ["Lu", 0.8259, 0.9698, 0.8348], ["O", 0.9737, 0.8677, 0.8056], ["Lu", 0.5793, 0.0267, 0.675], ["O", 0.3508, 0.7811, 0.6182], ["O", 0.1772, 0.6162, 0.6846], ["O", 0.6817, 0.9579, 0.8845], ["O", 0.4121, 0.9449, 0.6931], ["Lu", 0.6218, 0.1845, 0.7833], ["O", 0.1884, 0.0014, 0.9514], ["Lu", 0.2177, 0.0629, 0.5346], ["Lu", 0.0021, 0.0251, 0.9216], ["Lu", 0.8099, 0.7195, 0.6674], ["O", 0.6501, 0.4983, 0.8609], ["O", 0.2762, 0.0955, 0.8197], ["O", 0.8724, 0.372, 0.9818], ["Lu", 0.2289, 0.2998, 0.6094], ["O", 0.2323, 0.4832, 0.5853], ["O", 0.3809, 0.0289, 0.5802], ["Lu", 0.6715, 0.349, 0.8987], ["O", 0.7027, 0.7088, 0.8836], ["Lu", 0.5331, 0.7364, 0.6349], ["O", 0.8843, 0.0495, 0.573], ["O", 0.5244, 0.5518, 0.4992], ["Lu", 0.9649, 0.2146, 0.5432], ["O", 0.9663, 0.384, 0.5037], ["O", 0.3704, 0.8693, 0.9808], ["O", 0.1411, 0.6523, 0.9708], ["Lu", 0.8809, 0.9977, 0.7242], ["O", 0.7263, 0.6325, 0.7311], ["O", 0.1186, 0.1738, 0.5766], ["Lu", 0.3233, 0.7225, 0.8065], ["O", 0.0503, 0.0748, 0.4974], ["O", 0.0154, 0.0974, 0.7551], ["O", 0.5398, 0.0325, 0.8151], ["Lu", 0.5419, 0.0807, 0.8821], ["Lu", 0.0269, 0.3037, 0.8836], ["O", 0.2842, 0.4708, 0.8236], ["O", 0.4379, 0.4512, 0.8901], ["O", 0.1248, 0.5841, 0.4827], ["Lu", 0.3007, 0.5973, 0.6342], ["Lu", 0.3287, 0.5135, 0.7334], ["O", 0.3584, 0.6336, 0.943], ["Lu", 0.3686, 0.3139, 0.9274], ["O", 0.3678, 0.4151, 0.6682], ["O", 0.0185, 0.2064, 0.9497], ["O", 0.2231, 0.8804, 0.7709], ["Lu", 0.488, 0.4479, 0.821], ["O", 0.7899, 0.092, 0.7838], ["O", 0.4107, 0.1355, 0.9276], ["O", 0.313, 0.695, 0.5153], ["O", 0.4218, 0.3183, 0.5745], ["O", 0.9057, 0.8868, 0.8919], ["Lu", 0.5508, 0.6083, 0.9101], ["Lu", 0.1133, 0.0041, 0.8044], ["Lu", 0.8057, 0.454, 0.6142], ["Lu", 0.0219, 0.948, 0.613], ["O", 0.463, 0.8306, 0.7808], ["O", 0.4475, 0.7108, 0.8656], ["Lu", 0.379, 0.8402, 0.5538], ["Lu", 0.3889, 0.2383, 0.7005], ["O", 0.87, 0.8365, 0.6158], ["Lu", 0.5326, 0.4, 0.6271], ["O", 0.1763, 0.9165, 0.5735]]}, "definitions": "The barrier for holes is the channel's valence edge less the insulator's, and that for electrons is the insulator's conduction edge less the channel's. By our own rule, the glass's valence edge passes over one filled level for every 20 anions, which in oxides usually puts it 0.2 to 0.7 eV under the highest, and with nitrogen can put it further. Its conduction edge passes over up to as many empty levels that are spread over fewer than ten atoms.", "run_times": ["r²SCAN and HSE06 on the channel's crystal in our DFT code (8 atoms): 44 s on 16 vCPUs (Intel Xeon).", "melt, quench and vibrations of the glass with PET-MAD, 6 runs (100 atoms): 776 to 1,995 s each on 4 vCPUs (AMD EPYC, Intel Xeon).", "r²SCAN relaxation of the glass in our DFT code, 6 runs (100 atoms): 135 to 831 s each on 16 vCPUs (AMD EPYC).", "levels of the glass in our DFT code, once with HSE06 and twice with dielectric-dependent PBE0, 6 runs (100 atoms): 531 to 915 s each on 16 vCPUs (AMD EPYC, Intel Xeon).", "melt and quench of the insulator on the channel with PET-MAD, 10 runs (224 atoms): 529 to 1,163 s each on 16 vCPUs (AMD EPYC, Intel Xeon).", "r²SCAN relaxation of the stack in our DFT code, 10 runs (224 atoms): 312 to 574 s each on 16 vCPUs (AMD EPYC, Intel Xeon)."]}